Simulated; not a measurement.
{"formula": "ScB2", "space_group": "P6/mmm", "property": "relaxed structure and ground state", "method": {"name": "r²SCAN0", "program": "dft", "in_general": "The crystal is relaxed with density functional theory in a plane-wave PAW code, using r²SCAN0, a hybrid of r²SCAN with a quarter of exact exchange, with spin. DFT starts from a learned potential's guess (PET-MAD or PET-OMat) where that lies near the starting structure, and from the starting structure too where the guess goes far. A few collinear magnetic orders are tried wherever a moment survives, and the relaxation keeps the starting symmetry unless such an order lowers it. All this is at 0 K, for perfectly ordered crystals, without zero-point energy, spin–orbit coupling, a Hubbard U or long-range dispersion forces. Here r²SCAN relaxes each crystal first and searches its magnetic orders. r²SCAN0 then relaxes it again on a coarser k-mesh, and its energy is corrected to the usual mesh by the change that r²SCAN shows between the two. In HSE06, where we tested it, that leaves an error of about 2 meV per atom in an insulator, and up to 20 in a metal. Where both functionals give a crystal no moments and a gap of over 0.15 eV, and r²SCAN shows that the coarser mesh displaces its structure, that is corrected in the same way."}, "notes": ["r²SCAN0 began from r²SCAN's result, and ran on a coarser k-mesh. Its energy is corrected to the usual mesh by the change that r²SCAN shows between the two, which in a metal leaves it uncertain by 5 to 20 meV per atom."], "values": {"volume_Å3_per_atom": 9.98, "density_g_per_cm3": 3.69, "formation_energy_eV_per_atom": -0.914, "band_gap_eV": 0.0, "magnetic_order": "none"}, "structure": {"cell": {"a": 3.137, "c": 3.513}, "sites": [["Sc", "1a", 0, 0, 0], ["B", "2d", "1/3", "2/3", 0.5]], "relaxed_in": "r²SCAN0", "starting_structure": "a measured one from the Crystallography Open Database", "before_relaxation": {"space_group": "P6/mmm", "cell": {"a": 3.15, "c": 3.52}, "sites": [["Sc", "1a", 0, 0, 0], ["B", "2d", "1/3", "2/3", 0.5]]}}, "measured": ["Measured at an unlisted temperature: a = 3.150 Å and c = 3.520 Å (Inorganic Materials (USSR) 3, 1304, 1967; COD 1510831). The relaxed volume is 1.0% smaller."], "notes_on_the_results": {"notes": ["Relaxed ScB₂: space group P6/mmm, 3 atoms in the primitive cell, 9.98 Å³ per atom, 3.69 g/cm³", "Neighbours: Sc has 12 B at 2.52 Å and 8 Sc (6 at 3.14 and 2 at 3.51 Å). B has 3 B at 1.81 Å and 6 Sc at 2.52 Å.", "Formation energy: −0.914 eV per atom, from hcp Sc (space group P6_3/mmc, ferromagnetic in the lowest state that our search found in r²SCAN0, unlike the real metal) and α-rhombohedral B (space group R-3m).", "Magnetism: no moments. No lower state with moments came from a search in r²SCAN.", "r²SCAN had relaxed the crystal to 10.05 Å³ per atom.", "Band gap (r²SCAN0): none, so it is a metal."]}, "run_times": {"this_calculation": ["r²SCAN single point, 6 runs (3 atoms): from 1 s (900 k-points) to 5 s (1,210 k-points, spin-polarised, light settings) on 4 vCPUs, summing to 17 s.", "r²SCAN relaxation, 2 runs (3 atoms, 5 steps): 9 s (1,584 k-points) and 18 s (8,379 k-points) on 4 vCPUs.", "r²SCAN0 relaxation (3 atoms, 900 k-points, 6 steps): 1.7 min on 16 vCPUs (AMD EPYC).", "Together these used 30 vCPU-minutes."]}}